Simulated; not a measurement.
{"title": "H* + H* → H₂(g), at neighbouring atoms of two dimers in one row (Ge–H and Ge–H) on H-covered Ge(001)-2×1, with one Sb atom as the first atom's partner in its dimer", "sort": "recombinative desorption", "process": "epitaxy on Ge from the vapour, or its doping, pretreatment or contamination", "equation": "H* + H* → H₂(g)", "surface": "H-covered Ge(001)-2×1, with one Sb atom as the first atom's partner in its dimer: rows of dimers, eight to a cell. Each dangling bond bears H, except on Sb. The site is neighbouring atoms of two dimers in one row (Ge and Ge), which each bear H. In the equation, * marks a group on the surface.", "series": [{"series": "recombinative desorption, as a guest atom changes (reaction: H* + H* → H₂(g); crystal: Ge; face: (001)-2×1; cover of the other sites: H; at neighbouring atoms of two dimers in one row (Ge–H and Ge–H))", "what_changes": "a guest atom", "here": "with one Sb atom as the first atom's partner in its dimer"}, {"series": "recombinative desorption, as the crystal changes (reaction: H* + H* → H₂(g); face: (001)-2×1; cover of the other sites: H; site: neighbouring atoms of two dimers in one row; a guest atom: with one Sb atom as the first atom's partner in its dimer)", "what_changes": "the crystal", "here": "Ge, at neighbouring atoms of two dimers in one row (Ge–H and Ge–H)"}, {"series": "recombinative desorption, as the cover of the other sites changes (reaction: H* + H* → H₂(g); crystal: Ge; face: (001)-2×1; a guest atom: with one Sb atom as the first atom's partner in its dimer; at neighbouring atoms of two dimers in one row (Ge–H and Ge–H))", "what_changes": "the cover of the other sites", "here": "H"}, {"series": "recombinative desorption, as the reaction changes (crystal: Ge; face: (001)-2×1; cover of the other sites: H; site: neighbouring atoms of two dimers in one row; a guest atom: with one Sb atom as the first atom's partner in its dimer)", "what_changes": "the reaction", "here": "H* + H* → H₂(g), at neighbouring atoms of two dimers in one row (Ge–H and Ge–H)"}], "method": {"slab": "The slab has 7 atomic layers, and was built at the bulk's r²SCAN+rVV10 lattice constants. Its lowest two layers are held, as is the underside's ending of H. The top's reconstruction and cover were chosen, and weren't tested against others. For this record DFT relaxed all but the 64 held atoms of the slab's 159 (Ge₁₁₁SbH₄₇), in a periodic cell of 16.00 by 16.00 Å at 90° (2.56 nm²) that is 22.5 Å high.", "dft": "Plane-wave PAW DFT in our DFT code, with a cutoff of 510 eV (around which the plane waves fade out), the single k-point (0.25, 0.25), Gaussian smearing of 0.02 eV and a dipole correction. Each gas is one molecule in a box, at the same cutoff. Structures were converged on r²SCAN+rVV10's own forces, to 0.03 eV/Å unless a doubt says otherwise, by our optimiser, in which a learned potential only chooses the next point. Each energy is then a single point with a search for lower electronic states, magnetic ones included. The values in HSE06-D3(BJ), rev-vdW-DF2 and RPBE are such single points on r²SCAN+rVV10's structures, and not those methods' own minima or saddles. RPBE has no dispersion term, so can put a state that dispersion binds, as it does a large adsorbed molecule, far too high.", "search": "Paths were searched with the potential PET-MAD (PET-MAD-S 1.6, learned from r²SCAN without spin), with D3(BJ) added. From 1 choice of reacting atoms it relaxed 95 poses with the bonds half made, tried to climb from 1 of them to saddles, and drove the bonds from 10 other starts, and found 11 paths, repeats included. One of the lowest paths was then tried in DFT. Each saddle has a negative curvature in DFT, and was followed down on both sides. A lower path, or another reaction altogether, may exist.", "zero_point_terms": "They are harmonic, from the vibrations of 10 atoms at and around the reacting bonds, with all the others held. Each is for r²SCAN+rVV10's own states, and needn't suit a method whose value is between others."}, "known_errors": ["This sort of step missed our check against measurements. Against 6 measured barriers to the desorption of H₂ from Si, Ge and diamond, and of HCl and HBr from Ge, with zero-point terms added and the lowest of our mechanisms for each, r²SCAN+rVV10 was off by 0.33 eV on average (15% of their mean size), and too high in 4. On the same structures the error was 0.34 eV (15%) in HSE06-D3(BJ), 0.43 eV (19%) in rev-vdW-DF2, 0.49 eV (21%) in RPBE. Of 8 differences over 0.3 eV between those cases, r²SCAN+rVV10 had the right sign in 8, and was off by 0.63 eV (39%) on average. Most of the references rest on desorption peaks with an assumed prefactor, and are uncertain by about 15%. The largest misses, on diamond, are each for one mechanism. ", "In 94 random steps of this kind, a second search with two to four times the tries found a path more than 0.1 eV lower, or one with no barrier, in 6, where barriers averaged 1.0 eV. Six slower ones hadn't ended, and neither search can find a mechanism that wasn't among its routes.", "On our structures, mostly of non-metals, VASP's single points repeated 133 of r²SCAN+rVV10's barriers to 0.008 eV on average (1% of their mean size), and 159 reaction energies to 0.012 eV (1%). A finer k-mesh moved such values by under 0.01 eV on average (under 1%), and by 0.17 eV at most.", "Energies are electronic ones, extrapolated to no smearing, with no zero-point, thermal or entropy terms and no spin–orbit coupling. They hold for this slab and coverage, and the slab's size wasn't varied for this case."], "reacting_bonds": {"site_and_mechanism": "the two groups join and leave", "bonds_to_form": ["H158–H159"], "bonds_to_break": ["Ge11–H158", "Ge15–H159"]}, "outcome": "One saddle was found on the path.", "values": [{"quantity": "barrier", "definition": "The energy of the saddle less that of the surface before the step.", "eV": {"r²SCAN+rVV10": 1.66, "HSE06-D3(BJ)": 1.72, "rev-vdW-DF2": 1.34, "RPBE": 1.41}, "agreement": "The slab's 3 methods with dispersion span 0.38 eV, or 23% of r²SCAN+rVV10's value.", "zero_point_term_to_add_eV": {"r²SCAN+rVV10": -0.07}}, {"quantity": "reverse barrier", "definition": "The energy of the saddle less that of the path's end.", "eV": {"r²SCAN+rVV10": 0.14, "HSE06-D3(BJ)": 0.23, "rev-vdW-DF2": 0.28, "RPBE": 0.36}, "agreement": "The slab's 3 methods with dispersion span 0.14 eV, or 100% of r²SCAN+rVV10's value.", "zero_point_term_to_add_eV": {"r²SCAN+rVV10": 0.0}}, {"quantity": "reaction energy", "definition": "The energy of the products apart less that of the surface before the step. It's negative where the step releases energy. The surface after is the lowest of 3 relaxed forms.", "eV": {"r²SCAN+rVV10": 1.59, "HSE06-D3(BJ)": 1.6, "rev-vdW-DF2": 1.12, "RPBE": 1.01}, "agreement": "The slab's 3 methods with dispersion agree on the sign, and span 0.48 eV, or 30% of r²SCAN+rVV10's value. RPBE, without dispersion, has the same sign as r²SCAN+rVV10.", "zero_point_term_to_add_eV": {"r²SCAN+rVV10": -0.14}}, {"quantity": "reaction energy before anything leaves", "definition": "The energy of the path's end less that of the surface before the step.", "eV": {"r²SCAN+rVV10": 1.52, "HSE06-D3(BJ)": 1.49, "rev-vdW-DF2": 1.06, "RPBE": 1.04}, "agreement": "The slab's 3 methods with dispersion agree on the sign, and span 0.46 eV, or 30% of r²SCAN+rVV10's value. RPBE, without dispersion, has the same sign as r²SCAN+rVV10.", "zero_point_term_to_add_eV": {"r²SCAN+rVV10": -0.08}}, {"quantity": "desorption energy of what leaves", "definition": "The energy of the products apart less that of the path's end. It includes the surface's relaxation afterwards, and no barrier to it was searched for.", "eV": {"r²SCAN+rVV10": 0.07, "HSE06-D3(BJ)": 0.1, "rev-vdW-DF2": 0.06, "RPBE": -0.03}, "agreement": "The slab's 3 methods with dispersion agree on the sign, and span 0.04 eV.", "zero_point_term_to_add_eV": {"r²SCAN+rVV10": -0.06}}], "rate_constants": {"about": "log₁₀ of rates in s⁻¹ over one saddle at one site, by harmonic transition-state theory. Each takes its method's energies, and r²SCAN+rVV10's quantum vibrations of the atoms that the zero-point terms cover, with those under 50 cm⁻¹ raised to that. The spread is that of the methods with dispersion. It isn't the whole error, since tunnelling, other paths, anharmonic motion and the other atoms' entropy are left out. None is given where a barrier is too low for the theory, or from a molecule that the method binds by under 3kT. They haven't been checked against measurements, and aren't rates of growth or etching.", "tables": [{"of": "From the surface before the step over the saddle.", "rates": [{"celsius": 300, "log10_per_second": {"r²SCAN+rVV10": -1.0, "HSE06-D3(BJ)": -1.5, "rev-vdW-DF2": 1.9, "RPBE": 1.3}, "spread_in_decades": 3.4}, {"celsius": 400, "log10_per_second": {"r²SCAN+rVV10": 1.1, "HSE06-D3(BJ)": 0.7, "rev-vdW-DF2": 3.6, "RPBE": 3.1}, "spread_in_decades": 2.9}, {"celsius": 500, "log10_per_second": {"r²SCAN+rVV10": 2.7, "HSE06-D3(BJ)": 2.3, "rev-vdW-DF2": 4.8, "RPBE": 4.4}, "spread_in_decades": 2.5}]}]}, "states": {"about": "All of these are r²SCAN+rVV10's, unless a key names another method. An atom's number is its place in the cell, and a bonded neighbour is any atom within about 1.3 times the sum of the covalent radii, which at a saddle can be a mere contact. Energies count from the surface before the step, with any arriving gas far away. An imaginary wavenumber is from DFT's curvature along a direction that the optimiser's model gave, so its size is a lower limit. Stiff vibrations are the harmonic ones above 1300 cm⁻¹, of the atoms around the reacting bonds alone. Bader's charges are left out where their basins were doubtful, and on a slab with covalent bonds between like atoms, where their signs can mislead. Löwdin's are on another scale, and are too positive by the electrons that their orbitals miss, as their mean shows. A slab's gap and edges are those of the whole thin slab at its k-points, surface states and underside included, so they aren't the material's own. Those points omit Γ, so they can overstate even the slab's gap, and serve only to compare states. Where a molecule has no bound empty level, its LUMO is a state of its box. The dipole is the whole cell's, and is positive where its positive end is on top.", "in_order": [{"state": "the surface before the step", "is": "a minimum", "energy_eV": 0.0, "lengths_Å": {"H158–H159": 4.0, "Ge11–H158": 1.54, "Ge15–H159": 1.54}, "stiff_vibrations_per_cm": [2040, 2048, 2055], "bonded_neighbours_Å": {"Ge11": "H158 1.54, Ge23 2.45, Ge27 2.45, Sb12 2.71", "Ge15": "H159 1.54, Ge31 2.45, Ge27 2.45, Ge16 2.50", "H158": "Ge11 1.54", "H159": "Ge15 1.54"}, "loewdin_charges_e": {"Ge11": 0.07, "Ge15": 0.09, "H158": -0.02, "H159": -0.02, "mean of all atoms": 0.03}, "gap_eV": {"r²SCAN+rVV10": 1.76, "HSE06-D3(BJ)": 2.15}, "band_edges_from_the_vacuum_eV": {"r²SCAN+rVV10": {"highest_filled": -5.15, "lowest_empty": -3.38}, "HSE06-D3(BJ)": {"highest_filled": -5.32, "lowest_empty": -3.17}}, "dipole_e_Å": 0.15}, {"state": "the path's start", "is": "a minimum", "energy_eV": 0.0, "lengths_Å": {"H158–H159": 4.0, "Ge11–H158": 1.54, "Ge15–H159": 1.54}}, {"state": "the saddle", "is": "a saddle", "energy_eV": 1.66, "lengths_Å": {"H158–H159": 0.91, "Ge11–H158": 1.98, "Ge15–H159": 1.99}, "angles_deg": {"Ge11–H158–H159": 133, "Ge15–H159–H158": 135}, "imaginary_wavenumber_per_cm": 80, "stiff_vibrations_per_cm": [1892, 2045], "bonded_neighbours_Å": {"Ge11": "Ge27 2.43, Ge23 2.51, Sb12 2.74", "Ge15": "Ge27 2.43, Ge31 2.51, Ge16 2.52", "H158": "H159 0.91", "H159": "H158 0.91"}, "loewdin_charges_e": {"Ge11": 0.02, "Ge15": 0.01, "H158": 0.01, "H159": 0.02, "mean of all atoms": 0.03}, "gap_eV": {"r²SCAN+rVV10": 1.26, "HSE06-D3(BJ)": 1.59}, "dipole_e_Å": 0.12}, {"state": "the path's end", "is": "a minimum", "energy_eV": 1.52, "lengths_Å": {"H158–H159": 0.75, "Ge11–H158": 3.17, "Ge15–H159": 3.11}, "stiff_vibrations_per_cm": [2022, 4326], "bonded_neighbours_Å": {"Ge11": "Ge27 2.42, Ge23 2.44, Sb12 2.69", "Ge15": "Ge27 2.50, Ge31 2.52, Ge16 2.58", "H158": "H159 0.75", "H159": "H158 0.75"}, "loewdin_charges_e": {"Ge11": 0.17, "Ge15": -0.11, "H158": 0.04, "H159": 0.04, "mean of all atoms": 0.03}, "gap_eV": {"r²SCAN+rVV10": 1.01, "HSE06-D3(BJ)": 1.35}, "dipole_e_Å": 0.1}, {"state": "the surface after the step", "is": "a minimum", "stiff_vibrations_per_cm": [2022], "bonded_neighbours_Å": {"Ge11": "Ge27 2.42, Ge23 2.43, Sb12 2.68", "Ge15": "Ge27 2.51, Ge31 2.52, Ge16 2.58"}, "loewdin_charges_e": {"Ge11": 0.17, "Ge15": -0.1, "mean of all atoms": 0.03}, "gap_eV": {"r²SCAN+rVV10": 0.94, "HSE06-D3(BJ)": 1.29}, "band_edges_from_the_vacuum_eV": {"r²SCAN+rVV10": {"highest_filled": -5.08, "lowest_empty": -4.14}, "HSE06-D3(BJ)": {"highest_filled": -5.22, "lowest_empty": -3.93}}, "dipole_e_Å": 0.09}, {"state": "the leaving gas", "is": "a molecule of H₂", "lengths_Å": {"H158–H159": 0.74}, "stiff_vibrations_per_cm": [4427], "bonded_neighbours_Å": {"H158": "H159 0.74", "H159": "H158 0.74"}, "loewdin_charges_e": {"H158": 0.04, "H159": 0.04, "mean of all atoms": 0.04}, "homo_lumo_gap_eV": {"r²SCAN+rVV10": 10.91, "HSE06-D3(BJ)": 11.49}}]}, "structures": {"about": "Positions in Å of the reacting groups and the atoms that hold them, with the vacuum along +z. The slab is periodic in its plane, so two bonded atoms may be printed a cell apart. The minima and saddles are r²SCAN+rVV10's.", "the path's start": "Ge11 8.72 8.00 15.35; Sb12 11.40 8.00 15.76; Ge15 8.76 12.00 15.33; Ge16 11.26 12.00 15.32; Ge23 8.12 6.00 14.07; Ge27 8.12 10.00 14.07; Ge31 8.12 14.00 14.07; H158 8.09 8.00 16.75; H159 8.23 12.00 16.77", "the saddle": "Ge11 8.73 8.18 15.32; Sb12 11.43 8.03 15.74; Ge15 8.74 11.85 15.37; Ge16 11.25 11.97 15.31; Ge23 8.09 6.04 14.17; Ge27 8.15 10.03 13.87; Ge31 8.10 13.96 14.17; H158 8.37 9.53 16.73; H159 8.38 10.43 16.73", "the path's end": "Ge11 8.85 8.10 14.91; Sb12 11.41 8.01 15.72; Ge15 8.63 12.05 15.79; Ge16 11.17 12.03 15.38; Ge23 8.09 5.96 14.04; Ge27 8.08 10.26 14.12; Ge31 8.15 13.90 14.14; H158 8.12 8.89 17.89; H159 8.13 9.59 17.63"}, "run_times": ["relaxations with the learned potential PET-MAD and D3(BJ) (159 atoms): 25 s on 8 vCPUs (AMD EPYC).", "search for the step's paths with the learned potential PET-MAD and D3(BJ) (159 atoms): 506 s on 16 vCPUs (AMD EPYC).", "r²SCAN+rVV10 relaxation in our DFT code, with the learned potential PET-MAD choosing the steps, 6 runs (157 to 159 atoms): 122 to 1,058 s each on 16 vCPUs (AMD EPYC, Intel Xeon, Intel Xeon 6975P-C).", "r²SCAN+rVV10 single point in our DFT code, with a search for lower electronic states, 9 runs (157 to 159 atoms): 173 to 830 s each on 16 vCPUs (AMD EPYC, AMD EPYC 9755, Intel Xeon).", "r²SCAN+rVV10 search for saddles and their ends in our DFT code, with the learned potential PET-MAD choosing the steps (159 atoms): 2,146 s on 16 vCPUs (AMD EPYC).", "r²SCAN+rVV10 relaxation of a molecule in our DFT code, with the learned potential PET-MAD choosing the steps (2 atoms): 17 s on 8 vCPUs (AMD EPYC 9755).", "r²SCAN+rVV10 single point of a molecule in our DFT code, with a search for lower electronic states (2 atoms): 34 s on 8 vCPUs (AMD EPYC 9755).", "rev-vdW-DF2 single point of a molecule in our DFT code, with a search for lower electronic states (2 atoms): 15 s on 8 vCPUs (AMD EPYC 9755).", "RPBE single point of a molecule in our DFT code, with a search for lower electronic states (2 atoms): 7 s on 8 vCPUs (AMD EPYC 9755).", "HSE06-D3(BJ) single point of a molecule in our DFT code, with a search for lower electronic states (2 atoms): 14 s on 8 vCPUs (AMD EPYC 9755).", "rev-vdW-DF2 single point in our DFT code, with a search for lower electronic states (159 atoms): 195 s on 16 vCPUs (AMD EPYC).", "RPBE single point in our DFT code, with a search for lower electronic states (159 atoms): 195 s on 16 vCPUs (AMD EPYC).", "a run of our DFT code that needed more memory, 2 runs (157 to 159 atoms): 604 to 705 s each on 16 vCPUs (Intel Xeon).", "HSE06-D3(BJ) single point in our DFT code, with a search for lower electronic states (159 atoms): 2,108 s on 32 vCPUs (AMD EPYC 9755).", "rev-vdW-DF2 single points on 3 structures in our DFT code, with a search for lower electronic states (159 atoms): 588 s on 16 vCPUs (Intel Xeon).", "RPBE single points on 3 structures in our DFT code, with a search for lower electronic states (159 atoms): 352 s on 16 vCPUs (AMD EPYC).", "HSE06-D3(BJ) single points on 3 structures in our DFT code, with a search for lower electronic states (159 atoms): 5,032 s on 32 vCPUs (AMD EPYC 9755).", "r²SCAN+rVV10 force constants by finite differences in our DFT code, 4 runs (157 to 159 atoms): 1,148 to 3,980 s each on 16 vCPUs (AMD EPYC, AMD EPYC 9755).", "r²SCAN+rVV10 force constants by finite differences in our DFT code (2 atoms): 38 s on 8 vCPUs (AMD EPYC 9755)."]}